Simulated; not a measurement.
{"formula": "MgZrCo2", "space_group": "P4/mmm", "property": "plasma frequency and Fermi velocity", "method": {"name": "r²SCAN", "program": "The DFT code and BoltzTraP2 26.3.1", "known_error": "In our tests on 28 metals, its plasma frequencies missed the measured ones by 13% in the median and were mostly too high, most of all in the magnets Fe and FeSn, at 1.7 and 2.6 times the measured."}, "notes": ["BoltzTraP2 interpolated the bands from 288 irreducible k-points. The sums over the Fermi surface are at 300 K, without spin–orbit coupling. The plasma frequency is Drude's, unscreened. All electrons are taken to have one mean free path λ, which isn't calculated. Correlations that make electrons heavier are left out.", "These are the figures of the magnetic order that is given, and can change much with that order.", "The remaining notes are on the crystal's structure and ground state.", "r²SCAN puts the magnetic metals Cr, Fe and Co too low in energy beside many of their compounds, so one that has been made can seem unstable, most of all where that element is among its competing phases.", "r²SCAN can give a metal moments that are too large, or that the real one lacks, and can choose the wrong order."], "values": {"plasma_frequency_eV": 3.7, "rms_fermi_velocity_1e5_m_per_s": 5.28, "resistivity_times_mean_free_path_1e-16_ohm_m2": 19.3, "lowest_plasma_frequency_eV": 2.7, "highest_plasma_frequency_eV": 4.11, "resistivity_times_mean_free_path_along_best_axis_1e-16_ohm_m2": 15.6, "resistivity_times_mean_free_path_along_worst_axis_1e-16_ohm_m2": 36.2}, "structure": {"cell": {"a": 3.179, "c": 6.132}, "sites": [["Mg", "1a", 0, 0, 0], ["Zr", "1b", 0, 0, 0.5], ["Co", "2h", 0.5, 0.5, 0.2591]], "relaxed_in": "r²SCAN", "starting_structure": "a guess, made by putting other elements into a known structure and scaling its cell"}, "ground_state": {"method": "r²SCAN", "program": "dft", "energy_above_hull_meV_per_atom": 74, "magnetic_order": "antiferromagnetic"}, "notes_on_the_results": {"notes": ["The plasma frequency is 4.11 eV in the ab plane and 2.70 along c, with a root mean square of 3.70. On their own k-mesh, these sums have 0.29 states per eV and atom at the Fermi level.", "The resistivity times λ is 15.6 × 10⁻¹⁶ Ω m² in the ab plane and 36.2 along c, with a harmonic mean of 19.3.", "The remaining notes are on the crystal's structure and ground state.", "Another structure of this formula, one built by analogy with a form of ZrCo₂Zn, in space group Fm-3m, lies 17 meV per atom below the crystal."]}, "run_times": {"this_property": ["r²SCAN single point with band energies, 3 runs (4 atoms, 3,388 k-points, spin-polarised): from 17 s (bands at 126 k-points) to 20 s (bands at 320 k-points) on 16 vCPUs (AMD EPYC), summing to 55 s.", "BoltzTraP2, band interpolation and Boltzmann transport, 2 runs (4 atoms): 6 s (6 bands, 288 irreducible k-points) and 7 s (8 bands, 126 irreducible k-points) on 4 vCPUs (Intel Xeon).", "Together these used 16 vCPU-minutes."]}}